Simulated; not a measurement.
{"formula": "RbCrSn2Cl8", "space_group": "P-1", "property": "Bader charges", "method": {"name": "r²SCAN+U+rVV10 (U = 1 eV on Cr), with Bader's analysis of the density", "program": "our DFT code", "known_error": "In our tests on over 100 crystals, our DFT code's and VASP's mean charges of an element differed by 0.01 e in the median, and by about 0.3 e at most, in perchlorates, where our DFT code's match a calculation with all the electrons."}, "notes": ["A Bader charge is not an oxidation state: in a salt it's usually smaller, and in an alloy it also counts how the atoms share the space.", "Our own script averages the atoms' charges, and gives any maximum of the density on a bond between two like atoms of a non-metal or metalloid to those atoms.", "The values leave out spin–orbit coupling.", "The remaining notes are on the crystal's structure and ground state.", "In our tests on five chlorides and bromides, the gap in r²SCAN with a U was up to 1.5 eV too narrow.", "r²SCAN+U+rVV10 can choose the wrong magnetic order, or give one to a crystal that really has none."], "values": {"mean_charges_e": {"Rb": 0.89, "Cr": 1.66, "Sn": 1.34, "Cl": -0.65}, "mean_basin_volumes_Å3": {"Rb": 28.4, "Cr": 9.1, "Sn": 23.7, "Cl": 30.7}}, "structure": {"cell": {"a": 6.726, "b": 6.428, "c": 8.126, "alpha": 71.44, "beta": 88.44, "gamma": 88.95}, "sites": [["Rb", "1a", 0, 0, 0], ["Cr", "1g", 0, 0.5, 0.5], ["Sn", "2i", 0.4565, 0.4677, 0.2658], ["Cl", "2i", 0.0522, 0.3969, 0.2442], ["Cl", "2i", 0.2415, 0.7724, 0.3865], ["Cl", "2i", 0.2469, 0.2482, 0.6406], ["Cl", "2i", 0.4456, 0.7681, 0.9706]], "relaxed_in": "r²SCAN+U+rVV10 (U = 1 eV on Cr)", "starting_structure": "a calculated one from the Alexandria database"}, "ground_state": {"method": "r²SCAN+U+rVV10", "program": "our DFT code", "energy_above_hull_meV_per_atom": 23, "magnetic_order": "antiferromagnetic"}, "run_times": {"this_property": ["Our DFT code, r²SCAN+U+rVV10 single point with Bader charges (24 atoms, 72 k-points, spin-polarised): 2.3 min on 16 vCPUs (Intel Xeon)."]}}